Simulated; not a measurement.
{"formula": "Rb2NaScI6", "space_group": "Fm-3m", "property": "spin–orbit splittings at the band edges", "method": {"name": "r²SCAN with spin–orbit coupling", "program": "dft", "known_error": "In our tests on 11 semiconductors with no atom heavier than tellurium, r²SCAN's split-off energies were typically 5% under the measured ones (in Carrier and Wei, arXiv:cond-mat/0403409), while its gaps are usually too narrow, and its spin splittings have had only one test against measurement (Sakano et al., arXiv:1205.3005)."}, "notes": ["The bands, and so the gap, were made self-consistent with spin–orbit coupling, with no atom moved.", "The crystal has an inversion, which with time reversal keeps every level twofold, so no band's spins are split.", "The remaining notes are on the crystal's structure and ground state.", "The gap of a halide in r²SCAN+rVV10 is typically 25 to 35% too narrow, by our tests.", "With spin–orbit coupling a gap in r²SCAN+rVV10 is usually too narrow, so it needn't be nearer the real one than the gap without."], "caution": "Some of these results are doubtful; see the notes after them.", "structure": {"cell": {"a": 11.816}, "sites": [["Rb", "8c", 0.25, 0.25, 0.25], ["Na", "4a", 0, 0, 0], ["Sc", "4b", 0.5, 0.5, 0.5], ["I", "24e", 0.2578, 0, 0]], "relaxed_in": "r²SCAN+rVV10", "starting_structure": "a calculated one from the Materials Project"}, "values": {"r²SCAN_gap_without_the_coupling_eV": 2.55, "r²SCAN_gap_with_the_coupling_eV": 2.35, "valence_top_at": "Γ", "conduction_bottom_at": "Γ", "valence_spin_splitting_meV": 0, "valence_spin_splitting_coefficient_α_eV_Å": 0, "conduction_spin_splitting_meV": 0, "conduction_spin_splitting_coefficient_α_eV_Å": 0}, "ground_state": {"method": "r²SCAN+rVV10", "program": "dft", "energy_above_hull_meV_per_atom": 37, "magnetic_order": "none"}, "notes_on_the_results": {"notes": ["Without the coupling, the valence edge at Γ is a threefold level. With it, the second pair of levels there lies under 1 meV lower than the first, and the third 229 meV lower. The closest fit to one threefold level has a split-off energy of 229 meV. That doesn't count as a value, since without the coupling another level lies 362 meV lower, and the coupling here may be strong enough to mingle the two.", "Without the coupling, the conduction edge isn't a threefold level that lies clear of the other bands, so it gets no split-off energy."]}, "run_times": {"this_property": ["r²SCAN single point, 2 runs (10 atoms): 10 s (3×3×3 k-mesh) and 17 s (5×5×5 k-mesh) on 4 vCPUs (Intel Xeon).", "r²SCAN single point with band energies, 2 runs (10 atoms, 3×3×3 k-mesh): 17 s (bands at 10 k-points) and 23 s (bands at 22 k-points) on 4 vCPUs (Intel Xeon).", "r²SCAN+SOC single point with band energies (10 atoms, 3×3×3 k-mesh, with a search for the band edges over many further k-points): 7 s on 16 vCPUs (Intel Xeon).", "Together these used 6.3 vCPU-minutes."]}}